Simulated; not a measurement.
{"formula": "MgHg4Se5", "space_group": "P3m1", "property": "electronic permittivity and Born charges", "method": {"name": "HSE06 perturbation theory, with the ions held, on the structure from r²SCAN+rVV10", "program": "dft", "known_error": "In our tests of HSE06 on 19 crystals without moments, the electronic permittivity was typically 2% from the measured one, and at worst 35% too low."}, "notes": ["HSE06, or a U, can also open a gap in a crystal that is really a metal, and an insulator's response then doesn't apply to it.", "The structure's stability wasn't tested in HSE06.", "The remaining notes are on the crystal's structure and ground state.", "The ground state's two gaps alone don't show whether spin–orbit coupling has inverted the bands."], "caution": "Some of these results are doubtful; see the notes after them.", "structure": {"cell": {"a": 4.318, "c": 35.222}, "sites": [["Mg", "1a", 0, 0, 0], ["Mg", "1a", 0, 0, 0.1955], ["Hg", "1a", 0, 0, 0.3935], ["Hg", "1a", 0, 0, 0.5964], ["Hg", "1a", 0, 0, 0.7994], ["Hg", "1b", "1/3", "2/3", 0.0958], ["Hg", "1b", "1/3", "2/3", 0.2916], ["Hg", "1b", "1/3", "2/3", 0.4949], ["Hg", "1b", "1/3", "2/3", 0.6979], ["Hg", "1b", "1/3", "2/3", 0.9006], ["Se", "1a", 0, 0, 0.1222], ["Se", "1a", 0, 0, 0.3178], ["Se", "1a", 0, 0, 0.5208], ["Se", "1a", 0, 0, 0.7237], ["Se", "1a", 0, 0, 0.9266], ["Se", "1b", "1/3", "2/3", 0.0201], ["Se", "1b", "1/3", "2/3", 0.2157], ["Se", "1b", "1/3", "2/3", 0.4193], ["Se", "1b", "1/3", "2/3", 0.6223], ["Se", "1b", "1/3", "2/3", 0.8251]], "relaxed_in": "r²SCAN+rVV10", "starting_structure": "a calculated one from the Alexandria database"}, "values": {"electronic_permittivity": null, "refractive_index": null, "principal_refractive_indices": null, "birefringence": null, "reflectance_below_the_gap": null, "electronic_polarisability_Å3_per_formula_unit": null, "electronic_permittivity_tensor": null, "born_charges_e": null}, "ground_state": {"method": "r²SCAN+rVV10", "program": "dft", "energy_above_hull_meV_per_atom": 33, "magnetic_order": "none"}, "notes_on_the_results": {"notes": ["The numbers that follow are only as calculated, and are too unsure to count as results. The response to a field didn't converge with the k-points of our usual mesh, and no finer one was run. In HSE06 the least direct gap is under our limit of 0.3 eV, below which the response to a field may not be converged.", "Electronic permittivity ε∞, with the ions held: 9.24 in the plane of a and b and 9.06 along c, with a mean of 9.18. Well below the gap and above the vibrations, the mean gives a refractive index of 3.030, and the birefringence is 0.029, with the lower index for a field along c.", "Born charges in e, as means over directions, with their range over an element's sites: Mg +2.25 to +2.26, Hg +2.89 to +3.08, Se −3.08 to −2.41.", "The crystal has no gap in r²SCAN+rVV10, and a separate run found one of 0.22 eV in HSE06. Band gap in HSE06, with spin–orbit coupling: 0.11 eV, against 0.22 eV without it.", "Where the gap without exact exchange is narrow or closed, as it is here, HSE06's electronic permittivity can be far off.", "The remaining notes are on the crystal's structure and ground state.", "The ground state's bands, in r²SCAN+rVV10, touch or overlap only slightly, and that functional can close a real gap."]}, "run_times": {"this_property": ["HSE06 single point (20 atoms, 25 k-points): 56 s on 16 vCPUs (AMD EPYC).", "HSE06 DFPT permittivity and Born charges with their ground state (20 atoms, 25 k-points): 28 min on 32 vCPUs (Intel Xeon).", "Together these used 15 vCPU-hours."]}}